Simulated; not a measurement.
{"material": "amorphous Si₇₇Sr₁₄Mg₉ oxide", "nominal_atomic_percent": {"Mg": 3.25, "O": 63.9, "Si": 27.8, "Sr": 5.05}, "how_its_cells_were_made": "The learned potential PET-MAD-S 1.6 cooled 6 melts of about 100 atoms (starting temperature 4100 to 4400 K) at 89 to 97 K/ps, with its pressure corrected to DFT's, to 45% of their starting temperature, and then to 300 K in a few ps. VASP, in r²SCAN+rVV10 without spin, then relaxed each glass's atoms and volume at 0 K. Springs kept the hot anions from pairing. So fast a quench leaves more disorder than a real glass has, and the composition may really crystallise or unmix.", "cell": "Number 6 of 6. One cell's values scatter about the glass's.", "atoms_in_the_cell": {"Mg": 4, "O": 63, "Si": 27, "Sr": 5}, "structure": {"method": "A learned potential's quench, last relaxed in r²SCAN+rVV10 by our DFT code.", "cubic_cell_side_angstrom": 11.209, "positions_angstrom": {"Mg": [[10.77, 1.2, 2.08], [6.19, 6.83, 0.19], [2.42, 2.79, 2.58], [9.52, 1.83, 4.73]], "O": [[6.47, 1.27, 4.12], [10.3, 5.67, 7.21], [3.22, 5.13, 9.25], [4.29, 10.72, 8.09], [8.97, 3.93, 0.59], [0.61, 9.78, 3.01], [8.84, 8.61, 6.89], [7.01, 7.55, 9.8], [5.84, 10.73, 5.93], [3.44, 2.81, 7.41], [5.93, 10.08, 10.14], [9.67, 5.19, 9.64], [1.57, 10.71, 5.28], [5.91, 2.03, 6.66], [5.44, 4.35, 8.01], [2.08, 8.24, 4.55], [6.39, 1.63, 1.6], [7.13, 10.54, 2.48], [9.64, 6.5, 0.77], [2.55, 0.91, 3.23], [4.81, 8.09, 0.74], [9.13, 8.89, 1.85], [1.03, 1.56, 7.81], [8.87, 1.38, 2.86], [9.26, 5.06, 2.96], [3.53, 6.27, 5.26], [6.98, 7.92, 2.9], [9.2, 6.91, 4.9], [8.29, 9.77, 9.12], [10.91, 8.88, 5.37], [0.49, 11.14, 0.78], [1.15, 4.08, 6.92], [2.52, 6.99, 11.07], [0.71, 2.73, 1.52], [7.21, 5.69, 1.37], [3.94, 8.79, 6.35], [10.88, 7.13, 2.94], [4.54, 2.88, 9.96], [9.97, 7.69, 8.94], [3.85, 0.42, 10.58], [3.36, 9.2, 9.98], [4.64, 8.25, 3.9], [9.97, 3.21, 6.08], [4.89, 4.07, 5.47], [2.05, 2.14, 5.41], [5.45, 5.21, 10.62], [6.11, 8.88, 7.84], [8.56, 9.45, 4.38], [1.41, 4.65, 11.12], [0.21, 8.5, 0.74], [1.99, 2.17, 10.42], [0.9, 6.26, 9.11], [3.41, 4.26, 3.28], [8.35, 2.91, 9.29], [10.76, 2.85, 10.28], [5.46, 5.78, 3.53], [10.64, 10.26, 8.25], [2.57, 9.4, 1.21], [0.03, 1.24, 4.01], [3.72, 2.3, 1.19], [8.24, 0.92, 5.99], [6.49, 7.21, 5.49], [11.18, 5.19, 4.79]], "Si": [[0.87, 3.12, 11.18], [0.97, 9.77, 1.43], [4.89, 3.27, 6.86], [10.94, 4.47, 6.25], [0.97, 9.4, 4.55], [7.94, 9.21, 2.9], [3.55, 2.01, 10.86], [9.55, 9.12, 8.3], [8.73, 5.3, 1.41], [9.36, 8.46, 5.37], [9.32, 3.7, 10.22], [7.32, 0.99, 2.7], [4.68, 4.44, 9.49], [3.36, 8.32, 0.2], [5.98, 7.27, 4.01], [1.88, 2.6, 6.96], [2.03, 5.77, 10.13], [4.22, 5.07, 4.38], [10.26, 7.75, 1.56], [1.54, 0.92, 4.48], [6.86, 9.04, 9.3], [10.15, 6.04, 3.9], [10.55, 6.19, 8.74], [6.67, 0.93, 5.71], [5.06, 9.77, 6.97], [4.42, 10.41, 9.68], [3.55, 7.89, 5.05]], "Sr": [[7.25, 6.35, 7.49], [4.49, 11.12, 2.14], [5.59, 3.9, 1.6], [9.65, 1.45, 7.93], [1.28, 11.07, 9.43]]}}, "density": {"method": "The volume that VASP's r²SCAN+rVV10 gave after the learned potential's quench.", "known_error": "It was 4% from the measured density (root mean square) in 45 oxide glasses and dense films.", "g_per_cm3": 2.71}, "thermal_conductivity": {"method": "Calculated by the harmonic theory of Allen and Feldman, in r²SCAN+rVV10 without spin, by our plane-wave PAW DFT code. That relaxed the cell's atoms again at its volume, to 0.003 eV/Å, and found its force constants by perturbation theory, at 500 eV and Γ. They were interpolated to 4×4×4 wavevectors, with the long-ranged forces of the Born charges. A mode's diffusivity sums its couplings to the others by the heat flux, and we gave that sum's delta function a Gaussian's standard deviation of 1.4 meV, which is four spacings of the lower half of the modes. The modes have Bose–Einstein statistics, and the structure is frozen at every temperature. Anharmonicity, the long free paths of sound waves, any electrons' heat and a film's interfaces are left out.", "known_error": "It usually reads low, and it failed its check on films. For about 55 bulk oxide glasses at room temperature, it gave a median 0.8 of the measured value, and 0.65 to 1.1 for eight in ten. About a quarter of those were measured as diffusivities, which we multiplied by our own heat capacities. For 19 oxide and nitride films the median was 0.8 too, but that range was 0.5 to 1.6, and it predicted the changes between one laboratory's films no better than assuming none. In–Zn and In–Ga–Zn oxides read 0.45 to 0.75, and no oxide of Hf or Zr could be checked. Other temperatures are nearly unchecked, and the cold values can be much lower still, as Si₃N₄'s was at 100 K.", "at_300_k_w_per_m_k": 0.791, "along_x_y_and_z_at_300_k_w_per_m_k": [0.795, 0.892, 0.684], "by_temperature_w_per_m_k": {"100 K": 0.408, "150 K": 0.556, "200 K": 0.659, "250 K": 0.734, "300 K": 0.791, "400 K": 0.869, "500 K": 0.919, "600 K": 0.952}}, "dielectric_response": {"method": "Perturbation theory in r²SCAN+rVV10 by our DFT code, on a shifted 2×2×2 mesh, with the ions' part from the harmonic modes at Γ. One soft mode can dominate that part in a cell.", "known_error": "These weren't themselves checked against measurements. In 356 oxide cells both constants were a median 2% above those of a method in VASP, whose static constant erred by about 25% against measured oxides. That one was 1.6 to 1.8 times too high for five of nine films with much La or Zr, and only 0.4 to 0.6 of the four highest measured constants, those of Nb₂O₅, SrTa₂O₆, LaLuO₃ and a bismuth borate.", "electronic_dielectric_constant": 2.36, "static_dielectric_constant": 5.56, "mean_born_charges_e": {"Mg": 1.98, "O": -1.66, "Si": 3.13, "Sr": 2.43}}, "run_times": ["r²SCAN+rVV10 relaxation, perturbation theory with a field and Allen–Feldman sums in our DFT code (99 atoms): 497 s on 16 vCPUs (AMD EPYC)."]}